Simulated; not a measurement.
{"formula": "BaH2Te2O8", "space_group": "P2_1/c", "property": "effective masses", "method": {"name": "r²SCAN without spin–orbit coupling or phonons, as the bare bands' conductivity masses, averaged over each edge's carriers at 300 K", "program": "The DFT code and BoltzTraP2 26.3.1", "known_error": "We have no test on bands as narrow as its holes', whose masses depend strongly on the functional, and whose real carriers often hop as small polarons, while in our tests the electrons' masses of 12 semiconductors were 8% off HSE06's."}, "notes": ["A carrier's mass is the harmonic mean over directions.", "The distance to the next band is the least at one k-point, among the states within 0.1 eV of the edge.", "A density-of-states mass gives the effective density of states at 300 K, and can lie under the conductivity mass where a band isn't parabolic.", "Coordinates of k are in the reciprocal axes of the conventional cell.", "The remaining notes are on the crystal's structure and ground state.", "The gap in r²SCAN is typically 20 to 30% too narrow, by our tests."], "values": {"electron_mass_mₑ": 0.58, "electron_masses_by_direction_mₑ": {"at 16° from the normal to the bc plane": 0.5, "across that direction": 0.63}, "electron_density_of_states_mass_mₑ": 0.56, "effective_density_of_conduction_states_at_300_K_per_cm3": 1.1e+19, "conduction_bottom_at": "Γ", "distance_to_the_next_conduction_band_eV": 0.33, "hole_mass_mₑ": 17, "hole_masses_by_direction_mₑ": {"along b": 11, "at 9° from [10−1]": 19, "at 20° from the normal to the bc plane": 28}, "hole_density_of_states_mass_mₑ": 13, "effective_density_of_valence_states_at_300_K_per_cm3": 1.2e+21, "valence_top_at": "zone-boundary point k = (0.5, 0, 0)", "distance_to_the_next_valence_band_eV": 0.0}, "structure": {"cell": {"a": 5.064, "b": 15.349, "c": 8.753, "beta": 90.34}, "sites": [["Ba", "4e", 0.2393, 0.1269, 0.3039], ["H", "4e", 0.0994, 0.7097, 0.4755], ["H", "4e", 0.2923, 0.5544, 0.4219], ["Te", "4e", 0.2098, 0.6529, 0.8471], ["Te", "4e", 0.2972, 0.0913, 0.8207], ["O", "4e", 0.0283, 0.6576, 0.6441], ["O", "4e", 0.0699, 0.7311, 0.3705], ["O", "4e", 0.1167, 0.0865, 0.6184], ["O", "4e", 0.1676, 0.5257, 0.349], ["O", "4e", 0.296, 0.644, 0.0488], ["O", "4e", 0.3858, 0.5446, 0.7785], ["O", "4e", 0.4199, 0.1039, 0.0159], ["O", "4e", 0.4715, 0.1999, 0.7457]], "relaxed_in": "r²SCAN", "starting_structure": "a measured one from the Crystallography Open Database"}, "ground_state": {"method": "r²SCAN", "program": "dft", "energy_above_hull_meV_per_atom": 0, "magnetic_order": "none"}, "run_times": {"this_property": ["r²SCAN single point with band energies, 7 runs (52 atoms, 16 k-points): from 11 s (bands at 1 k-point) to 3.3 min (bands at 320 k-points) on 16 vCPUs (AMD EPYC), summing to 8.3 min.", "BoltzTraP2, band interpolation and Boltzmann transport (52 atoms, 14 bands, 501 irreducible k-points): 10 s on 4 vCPUs (Intel Xeon).", "Together these used 2.2 vCPU-hours."]}}